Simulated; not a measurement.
{"formula": "Cm6IrCl11", "space_group": "C2/m", "property": "Mössbauer parameters", "of": {"nucleus": "193Ir"}, "method": {"name": "r²SCAN+rVV10", "program": "dft", "known_error": "These runs use the DFT code's usual PAW data, as the ground state did."}, "notes": ["The hyperfine field rests on the calculated magnetic order, leaves out its orbital and dipolar parts, which can be as large, and isn't given as a value. It has hardly been tested at this nucleus, and may be several times off.", "Spin–orbit coupling is left out, which can move the gradients at and beside Cm and Ir. In our tests it moved some heavy elements' by next to nothing, and Bi's in Bi₂Se₃ by over half.", "The gradients are those of the magnetic state, whose order, uneven filling of the orbitals or slight distortion can give a site a gradient or an asymmetry that the structure's symmetry forbids.", "The remaining notes are on the crystal's structure and ground state.", "Nearly all the compounds of Cm from which the hull is built are copies of like elements' compounds, so a missing competing phase is likelier than usual.", "r²SCAN+rVV10 can choose the wrong magnetic order, or give one to a crystal that really has none."], "caution": "The crystal's structure or ground state is in some doubt; see the notes after the results.", "values": {"sites": {"Ir": {"isomer_shift_mm_per_s": 3.16, "quadrupole_splitting_mm_per_s": 16.45, "Vzz_1e21_V_per_m2": 107, "asymmetry": 0.08, "Vzz_axis": "towards a neighbouring Cm", "contact_hyperfine_field_T": null}}}, "structure": {"cell": {"a": 10.248, "b": 12.466, "c": 7.204, "beta": 94.73}, "sites": [["Cm", "4i", 0.1949, 0, 0.2424], ["Cm", "8j", 0.1377, 0.1541, 0.7736], ["Ir", "2a", 0, 0, 0], ["Cl", "2c", 0, 0, 0.5], ["Cl", "4i", 0.3109, 0, 0.6305], ["Cl", "8j", 0.1225, 0.2196, 0.3625], ["Cl", "8j", 0.1499, 0.3576, 0.9402]], "relaxed_in": "r²SCAN+rVV10", "starting_structure": "a guess, made by putting other elements into another crystal's structure, with its cell estimated from like compounds, by learned potentials and a fit to DFT's volumes"}, "ground_state": {"method": "r²SCAN+rVV10", "program": "dft", "energy_above_hull_meV_per_atom": 18, "magnetic_order": "antiferromagnetic"}, "notes_on_the_results": {"notes": ["The parameters are for atoms at rest. Velocities are for the γ ray of 73 keV. The splitting has the sign of eQVzz, for the ground level's tabulated quadrupole moment Q of +751 mb (Stone, IAEA, INDC(NDS)-0833, 2021).", "At Ir the calculation gives a contact hyperfine field of zero.", "By Löwdin's projections in the DFT code, Ir's d orbitals hold 7.92 electrons, and dxy + dx²−y² − (dxz + dyz)/2 − dz² is +0.06, with z along the axis of Vzz. These counts move charge from anions to cations, so they compare only between sites with like neighbours, and to about 0.03 electron. A positive imbalance makes Vzz more positive, but uneven p orbitals, which aren't counted, often outweigh it.", "The isomer shift is against Ir metal, from the density at the nucleus by a straight line that is fitted to the measured shifts of 7 sites. So few sites make the known error itself unsure, and five of them are complex ions, which we calculated in salts of our own choice.", "The remaining notes are on the crystal's structure and ground state.", "In rougher runs, whose k-points may differ, another magnetic order lies only 0.8 meV per Cm above the one that is given, and has a gap in r²SCAN+rVV10 that is about 0.3 eV narrower.", "The ground state's band edges weren't searched for again with spin–orbit coupling, so its gap with that may be too wide.", "At its size, the gap in r²SCAN+rVV10 is typically 20 to 40% too narrow, by our tests, and can be under half the real one."]}, "run_times": {"this_property": ["r²SCAN+rVV10 single point with electric field gradients (36 atoms, 48 k-points, spin-polarised): 90 s on 16 vCPUs (Intel Xeon).", "r²SCAN+rVV10 single point (36 atoms, 48 k-points, spin-polarised): 2.6 min on 16 vCPUs (Intel Xeon).", "Together these used 66 vCPU-minutes."]}}